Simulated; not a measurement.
{"material": "amorphous SiO₂/largely crystalline HfO₂ with an oxide layer of 75% Dy and 25% Ta", "family": "dipole layers between amorphous silica and largely crystalline hafnia", "design": {"dopant": "Dy", "codopant": "Ta", "share": 25}, "added_cations_1e14_per_cm2": {"Dy": 5.44, "Ta": 1.81}, "method": "Learned potentials made this structure. NEP89 quenched the two films, and PET-MAD relaxed them, and then, with every mass set to 25 u, melted the middle of the stack at 5000 K, held it at 3200 K for 4.5 ps, cooled it to 1400 K in 9 ps and then to 100 K, and relaxed it. r²SCAN in our DFT code at 500 eV (PAW, Γ point, dipole correction) then relaxed it for up to 12 steps, towards 0.12 eV/Å. Atoms tagged 0 stayed where the potentials put them, and those tagged 2 moved as one body. The undoped stacks' and crystalline oxides' values were calculated beforehand in our DFT code, with the same PAW files. A threshold shift is the vacuum step of a blank, which is the same stack with a layer of HfO₂, less this stack's. The learned potential is poor for open 4f shells, so it melted Y in place of Dy, and only the DFT relaxation tells the two apart. There Dy is trivalent, with its 4f electrons held in the core, so their levels are left out of the gap.", "check_against_measurements": "This method missed its check: for six elements, differences between mean shifts were 0.32 V off, where 0.25 was allowed and predicting no change gives 0.44. That supports a large change's direction, and not its size. The other quantities are unchecked. Measured with Dy alone, in other stacks: about −0.25 V from a 1 nm cap, of which an unknown share reached the interface (Van Elshocht et al., Journal of Vacuum Science and Technology B 27, 209, 2009).", "limits": "There is no silicon channel, gate metal or fixed charge, and the layer was put at the interface by hand. The potentials have no explicit long-range electrostatics. PET-MAD's energies favour large dipoles more than r²SCAN's do, so it probably exaggerates differences between layers. The slab's free faces can set its gap. The melt's height is fixed by an assumed volume for each oxide, which the added thickness mostly repeats.", "note": "This is one small glass. Its step scatters from glass to glass by 0.6 to 1.2 V, depending on the layer, so only the mean of many is a prediction. A state's shares are as our DFT code divides it among the atoms, and another division would give other shares.", "caution": "Some of these results are doubtful; see the notes after them.", "zero_of_the_shifts": "The blank only adds HfO₂ to HfO₂, which should shift nothing, yet its vacuum step lies 0.26 ± 0.05 V from that of the stack with no layer, for an unknown cause. So the zero of these shifts is unsure by about that much, and those from the blank were mostly more negative than the measured ones.", "threshold_shift_of_all_cells_V": {"mean": -0.302, "standard_error": 0.072, "cells": 127, "mean_from_the_stack_with_no_layer": -0.039}, "r2SCAN": {"vacuum_step_hafnia_less_silica_eV": -1.472, "slab_gap_eV": 4.3, "highest_filled_state_shares": {"O": 0.96, "Si": 0.0, "Hf": 0.04, "Ta": 0.0, "Dy": 0.0}, "lowest_empty_state_shares": {"O": 0.37, "Si": 0.01, "Hf": 0.1, "Ta": 0.45, "Dy": 0.07}, "threshold_shift_V": -0.218, "largest_force_left_eV_per_angstrom": 0.087, "dopants": {"Dy": {"effective_coordination_number": 5.41, "oxygen_bond_angstrom": 2.279, "share_of_its_oxygens_on_Si": 0.3, "share_of_its_oxygens_on_Hf": 0.67}, "Ta": {"effective_coordination_number": 4.8, "oxygen_bond_angstrom": 1.925, "share_of_its_oxygens_on_Si": 0.36, "share_of_its_oxygens_on_Hf": 0.36}}, "Si_O_Si_bridges": 43, "oxygens_on_one_Si": 10, "O_O_bonds": 0}, "structure_from_the_learned_potentials": {"cell_angstrom": [10.5, 10.5, 29.0], "elements": "O O O O O O O O O Si O O Si Si O Si Si Si O O O O O O O Si O O O O O Si O O O O O O O O O O Si Si Si O Si O O O Si O O O Si Si O O Si Si Si O Si O Si Si O O Si O Si Si O Hf O O O O O O O Hf Hf O O O Hf Hf O Hf O O O Hf Hf O Hf O O O Hf O O O O O O Hf O O O O Hf O O Hf O Hf Hf O O O O Hf O Hf O O O O O Hf O Hf Hf O Hf Hf O Hf O Hf O O O O Ta Dy O O O O Dy Dy O O O Ta O O Dy O Dy Dy O O", "tags": "1001000100101011101011011101100011011110001100100000001011101111101100002221211212211121211222111111121212112122211111221221121112222212212221221111111111111111111111", "positions_angstrom": [[2.528, 2.612, 9.987], [7.977, 2.748, 6.698], [0.426, 9.484, 7.28], [6.505, 8.25, 15.21], [2.584, 2.646, 5.57], [4.185, 0.449, 6.031], [9.515, 9.741, 5.093], [1.868, 6.155, 9.763], [2.039, 4.202, 7.597], [7.746, 1.691, 7.893], [9.693, 3.887, 13.459], [6.371, 1.012, 7.436], [3.339, 1.782, 8.88], [0.568, 9.525, 5.654], [6.941, 5.509, 12.1], [5.076, 4.368, 9.053], [2.44, 7.46, 10.613], [9.56, 9.828, 8.068], [6.888, 10.183, 12.884], [1.297, 8.131, 5.156], [8.288, 6.361, 9.886], [3.989, 0.443, 9.545], [8.597, 4.931, 5.456], [0.9, 0.849, 10.853], [7.506, 2.099, 9.453], [1.632, 2.236, 11.263], [0.085, 3.268, 6.068], [10.319, 9.673, 12.519], [5.162, 8.507, 12.974], [8.351, 9.051, 7.312], [9.152, 0.88, 7.898], [5.559, 10.349, 6.689], [4.997, 4.447, 13.371], [5.369, 2.254, 16.771], [2.138, 6.81, 7.332], [9.621, 5.955, 12.011], [9.74, 9.599, 9.684], [6.623, 2.84, 11.896], [4.514, 2.906, 8.493], [9.245, 4.48, 8.04], [2.243, 1.184, 7.723], [7.773, 6.522, 7.407], [0.268, 9.84, 10.955], [4.636, 9.445, 9.435], [9.147, 3.828, 6.532], [1.614, 5.299, 5.274], [5.876, 4.266, 12.0], [8.038, 7.598, 5.071], [1.598, 0.23, 5.321], [6.657, 4.666, 8.667], [1.607, 3.85, 6.078], [4.051, 5.562, 8.59], [10.165, 6.702, 6.436], [6.602, 9.758, 5.55], [7.934, 2.42, 10.982], [1.216, 6.734, 5.997], [2.556, 2.047, 12.568], [3.648, 8.223, 9.801], [6.399, 8.955, 11.962], [2.69, 1.112, 6.153], [8.136, 6.437, 11.479], [1.346, 8.642, 10.779], [9.917, 4.336, 11.91], [5.882, 9.335, 10.491], [2.934, 1.537, 14.06], [8.066, 5.465, 8.588], [4.966, 4.436, 10.685], [8.788, 3.821, 10.876], [8.619, 6.443, 6.035], [5.19, 9.317, 7.921], [2.451, 5.576, 8.345], [8.099, 9.102, 5.7], [5.458, 3.943, 22.112], [3.988, 7.444, 23.499], [2.692, 2.197, 23.874], [1.855, 5.685, 20.148], [5.135, 9.193, 23.925], [6.716, 5.801, 20.165], [6.993, 3.903, 18.172], [7.988, 3.945, 21.922], [1.747, 3.822, 18.026], [6.574, 5.693, 22.403], [1.324, 2.197, 22.399], [1.453, 2.237, 20.371], [6.588, 0.693, 18.46], [1.573, 7.504, 18.247], [1.325, 9.195, 22.397], [5.684, 5.693, 18.2], [10.386, 2.193, 23.926], [2.377, 0.455, 19.736], [4.12, 6.983, 18.337], [2.693, 9.198, 23.872], [2.692, 5.7, 23.873], [3.988, 0.444, 23.502], [8.178, 3.848, 19.819], [8.538, 5.975, 15.239], [2.676, 3.76, 19.763], [3.741, 1.865, 19.42], [8.976, 2.173, 19.148], [4.404, 9.637, 16.006], [3.149, 8.419, 16.91], [2.738, 7.445, 21.915], [1.453, 9.157, 20.29], [5.133, 5.693, 23.925], [1.121, 0.67, 18.202], [7.942, 5.696, 23.878], [4.53, 4.272, 19.15], [5.067, 3.526, 15.328], [0.208, 3.946, 22.113], [6.882, 9.076, 20.265], [0.209, 7.446, 22.112], [10.386, 9.195, 23.925], [9.239, 7.445, 23.505], [9.375, 9.075, 19.859], [6.722, 2.352, 20.383], [2.807, 7.606, 19.795], [7.205, 3.424, 15.24], [8.233, 7.751, 16.079], [3.987, 3.943, 23.503], [7.988, 0.445, 21.92], [9.444, 8.947, 15.015], [7.944, 2.197, 23.88], [7.99, 7.444, 21.92], [5.495, 2.382, 18.76], [7.07, 7.163, 17.877], [6.575, 2.196, 22.405], [1.365, 9.237, 16.498], [5.045, 5.21, 16.258], [9.294, 5.555, 19.62], [2.738, 0.446, 21.916], [5.46, 0.446, 22.113], [9.241, 0.444, 23.503], [0.209, 0.445, 22.109], [1.323, 5.697, 22.399], [0.093, 9.285, 18.178], [5.135, 2.194, 23.929], [6.576, 9.195, 22.402], [8.072, 0.227, 19.709], [5.462, 7.444, 22.112], [9.238, 3.944, 23.506], [7.944, 9.198, 23.878], [8.085, 7.432, 19.684], [2.735, 3.946, 21.918], [10.385, 5.696, 23.927], [3.417, 9.41, 18.798], [4.42, 0.866, 13.998], [5.663, 9.896, 14.622], [7.811, 1.643, 16.876], [8.955, 10.347, 17.709], [9.557, 7.532, 17.679], [2.884, 6.942, 12.076], [7.076, 0.426, 15.257], [1.055, 2.24, 16.57], [1.054, 8.972, 14.38], [7.659, 7.923, 11.889], [8.788, 1.382, 11.805], [3.045, 2.81, 15.128], [8.943, 4.129, 15.141], [1.705, 0.639, 14.629], [0.783, 3.614, 11.492], [0.406, 5.65, 18.195], [2.79, 7.505, 15.08], [8.829, 0.398, 13.697], [4.188, 6.674, 13.676], [10.159, 4.24, 16.572], [9.541, 2.034, 15.456]]}, "structure_after_r2SCAN": {"cell_angstrom": [10.5, 10.5, 29.0], "elements": "O O O O O O O O O Si O O Si Si O Si Si Si O O O O O O O Si O O O O O Si O O O O O O O O O O Si Si Si O Si O O O Si O O O Si Si O O Si Si Si O Si O Si Si O O Si O Si Si O Hf O O O O O O O Hf Hf O O O Hf Hf O Hf O O O Hf Hf O Hf O O O Hf O O O O O O Hf O O O O Hf O O Hf O Hf Hf O O O O Hf O Hf O O O O O Hf O Hf Hf O Hf Hf O Hf O Hf O O O O Ta Dy O O O O Dy Dy O O O Ta O O Dy O Dy Dy O O", "tags": "1001000100101011101011011101100011011110001100100000001011101111101100002221211212211121211222111111121212112122211111221221121112222212212221221111111111111111111111", "positions_angstrom": [[2.503, 2.551, 9.988], [7.977, 2.748, 6.698], [0.426, 9.484, 7.28], [6.057, 7.684, 14.932], [2.584, 2.646, 5.57], [4.185, 0.449, 6.031], [9.515, 9.741, 5.093], [1.876, 6.138, 9.768], [2.039, 4.202, 7.597], [7.746, 1.691, 7.893], [9.722, 3.673, 13.493], [6.371, 1.012, 7.436], [3.339, 1.757, 8.879], [0.568, 9.525, 5.654], [6.862, 5.367, 12.104], [5.07, 4.349, 9.014], [2.441, 7.446, 10.623], [9.56, 9.828, 8.068], [6.73, 10.045, 12.874], [1.297, 8.131, 5.156], [8.309, 6.275, 9.933], [3.978, 0.414, 9.549], [8.597, 4.931, 5.456], [0.763, 0.808, 10.788], [7.482, 2.065, 9.447], [1.566, 2.144, 11.221], [0.085, 3.268, 6.068], [10.236, 9.459, 12.411], [4.994, 8.39, 12.776], [8.351, 9.051, 7.312], [9.152, 0.88, 7.898], [5.559, 10.349, 6.689], [4.854, 4.233, 13.272], [5.16, 1.803, 16.53], [2.138, 6.81, 7.332], [9.542, 5.814, 12.102], [9.676, 9.514, 9.655], [6.548, 2.7, 11.855], [4.493, 2.888, 8.464], [9.245, 4.48, 8.04], [2.243, 1.184, 7.723], [7.773, 6.522, 7.407], [0.22, 9.768, 10.893], [4.635, 9.422, 9.426], [9.147, 3.828, 6.532], [1.614, 5.299, 5.274], [5.804, 4.118, 11.951], [8.038, 7.598, 5.071], [1.598, 0.23, 5.321], [6.657, 4.666, 8.667], [1.607, 3.85, 6.078], [4.051, 5.562, 8.59], [10.165, 6.702, 6.436], [6.602, 9.758, 5.55], [7.89, 2.277, 10.999], [1.216, 6.734, 5.997], [2.461, 1.81, 12.513], [3.694, 8.175, 9.837], [6.308, 8.85, 11.886], [2.69, 1.112, 6.153], [8.072, 6.306, 11.521], [1.372, 8.659, 10.669], [9.889, 4.199, 11.963], [5.935, 9.315, 10.405], [2.739, 1.144, 13.96], [8.066, 5.465, 8.588], [4.927, 4.365, 10.637], [8.762, 3.67, 10.947], [8.619, 6.443, 6.035], [5.19, 9.317, 7.921], [2.451, 5.576, 8.345], [8.099, 9.102, 5.7], [5.044, 3.48, 21.886], [3.574, 6.981, 23.273], [2.279, 1.734, 23.648], [1.454, 5.221, 19.923], [4.721, 8.73, 23.699], [6.315, 5.33, 19.955], [6.654, 3.445, 17.957], [7.574, 3.482, 21.696], [1.376, 3.394, 17.794], [6.161, 5.23, 22.176], [0.91, 1.733, 22.173], [1.074, 1.779, 20.141], [6.27, 0.247, 18.268], [1.247, 7.05, 18.017], [0.911, 8.732, 22.171], [5.333, 5.237, 17.984], [9.972, 1.73, 23.7], [2.008, 0.002, 19.527], [3.792, 6.543, 18.149], [2.28, 8.735, 23.646], [2.278, 5.236, 23.647], [3.574, -0.02, 23.276], [7.797, 3.39, 19.612], [8.157, 5.537, 15.06], [2.302, 3.301, 19.526], [3.351, 1.408, 19.129], [8.598, 1.704, 18.979], [4.138, 9.289, 15.871], [2.882, 8.024, 16.742], [2.324, 6.982, 21.688], [1.055, 8.698, 20.047], [4.719, 5.23, 23.698], [0.799, 0.199, 17.957], [7.529, 5.233, 23.652], [4.153, 3.808, 18.899], [4.799, 3.079, 15.104], [-0.206, 3.483, 21.886], [6.498, 8.618, 20.047], [-0.205, 6.983, 21.886], [9.973, 8.732, 23.699], [8.825, 6.982, 23.278], [9.004, 8.535, 19.61], [6.298, 1.955, 20.164], [2.44, 7.15, 19.579], [6.933, 2.912, 14.968], [7.891, 7.35, 15.817], [3.573, 3.48, 23.276], [7.574, -0.018, 21.694], [9.203, 8.422, 14.743], [7.531, 1.734, 23.653], [7.576, 6.981, 21.694], [5.132, 1.918, 18.517], [6.736, 6.712, 17.66], [6.162, 1.732, 22.178], [1.084, 8.774, 16.264], [4.781, 4.748, 16.061], [8.901, 5.129, 19.426], [2.324, -0.018, 21.69], [5.046, -0.018, 21.886], [8.827, -0.02, 23.277], [-0.204, -0.018, 21.882], [0.91, 5.234, 22.172], [-0.228, 8.797, 17.935], [4.721, 1.731, 23.703], [6.162, 8.732, 22.176], [7.732, -0.286, 19.489], [5.048, 6.981, 21.885], [8.824, 3.481, 23.28], [7.53, 8.734, 23.651], [7.684, 6.951, 19.487], [2.322, 3.482, 21.692], [9.972, 5.232, 23.701], [3.095, 8.961, 18.657], [4.291, 0.61, 13.941], [5.441, 9.548, 14.532], [7.567, 1.267, 16.763], [8.661, 9.913, 17.536], [9.257, 7.076, 17.337], [2.756, 6.963, 12.13], [6.951, -0.24, 15.322], [0.768, 1.782, 16.384], [0.889, 8.467, 14.134], [7.557, 7.792, 11.898], [8.673, 1.18, 11.81], [2.755, 2.383, 15.068], [8.625, 3.716, 15.008], [1.555, 0.148, 14.414], [0.779, 3.552, 11.499], [0.021, 5.222, 18.007], [2.654, 7.071, 14.97], [8.716, 0.033, 13.643], [4.227, 6.472, 13.66], [9.592, 3.717, 16.596], [9.3, 1.581, 15.256]]}, "notes_on_the_results": {"known_limit": "Where our DFT code holds a lanthanide's 4f shell in the core, it uses pslibrary's PAW files with an added f projector. That projector was set by agreement with VASP, so a repeat in VASP isn't wholly independent. "}, "run_times": ["melt and quench of 2 cells with the learned potential PET-MAD, 64 runs (166 atoms): 2,088 to 6,981 s each on 4 vCPUs (AMD EPYC, Intel Xeon).", "r²SCAN relaxation in our DFT code, 127 runs (166 atoms): 126 to 1,321 s each on 16 vCPUs (AMD EPYC, Intel Xeon).", "HSE06 single point in our DFT code, 4 runs (166 atoms): 553 to 970 s each on 16 vCPUs (AMD EPYC, Intel Xeon)."]}